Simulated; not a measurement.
{"formula": "Ir2HfGa", "space_group": "I4/mmm", "property": "optical response and colour of a metal", "method": {"name": "r²SCAN", "program": "dft", "known_error": "In our tests on 21 metals, its reflectance near 633 nm missed the measured one by 4 percentage points in the median, but by 19 to 28 in copper, TiN and AuAl₂, and in an earlier test by 38 in VN."}, "notes": ["The spectrum is that of independent particles, without local fields or spin–orbit coupling. The free electrons' damping isn't calculated, but taken as 0.1 eV. The transitions between bands are smeared by 0.1 eV, and their lifetimes, which would smooth peaks and dips, are left out.", "A reflectance is a flat surface's at normal incidence, and the colour is that of its mirror reflection in daylight. They and ε are means over polarisations. The film is free-standing and has that mean ε, and the sunlight is AM1.5G. The sphere is far smaller than the wavelength, and a value for a range is a mean over photon energy. The dip is the lowest clear local minimum from 390 to 750 nm, and its place is only rough.", "The lowest plasmon is taken as the first energy at which ε₁ rises through zero with an ε₂ under 2, or under 5 if that zero is sharp. The strongest peak of energy loss can lie far higher. Over 8 eV ε₁ often grazes zero, so the plasmon can be many eV wide, and another zero could have counted. Its energy hasn't been tested against measurement."], "caution": "Some of these results are doubtful; see the notes after them.", "structure": {"cell": {"a": 4.189, "c": 7.102}, "sites": [["Ir", "4d", 0, 0.5, 0.25], ["Hf", "2a", 0, 0, 0], ["Ga", "2b", 0, 0, 0.5]], "relaxed_in": "r²SCAN", "starting_structure": "a calculated one from the Open Quantum Materials Database"}, "values": {"unscreened_plasma_energy_of_free_electrons_eV": 5.61, "least_unscreened_plasma_energy_over_polarisations_eV": 2.39, "polarisation_of_plasmon_and_onset": "along c", "lowest_plasmon_eV": 15.61, "interband_onset_eV": null, "reflectance_percent": {"450 nm": 50, "550 nm": 44, "633 nm": 54, "650 nm": 56}, "permittivity_at_633_nm": {"ε1": 14, "ε2": 13}, "dip_in_reflectance": {"wavelength_nm": 540, "reflectance_percent": 43}, "interband_ε2": {"0.5 eV": 1.6, "0.75 eV": 3.2, "1 eV": 5.1, "1.25 eV": 7.2, "1.5 eV": 10, "2 eV": 13, "3 eV": 22, "5 eV": 13}, "colour_CIELAB": {"L*": 74, "a*": 8, "b*": -3, "C*": 8}, "sunlight_absorbed_by_an_opaque_piece_percent": 44, "daylight_through_a_10_nm_film_percent": 26, "width_of_hyperbolic_range_eV": 1.45, "absorption_of_a_small_sphere_in_water_um2_per_um3": {"400 to 700 nm": 12, "700 to 1350 nm": 1.9}, "mean_interband_ε2_from_800_to_2500_nm": 5.5}, "ground_state": {"method": "r²SCAN", "program": "dft", "energy_above_hull_meV_per_atom": 0, "magnetic_order": "none"}, "notes_on_the_results": {"notes": ["The free electrons' plasma energy is 5.61 eV (2.4 across c and 9.1 along c). The plasmon is given for light polarised along c, where the crystal conducts best. That polarisation's ε₁ first rises through zero at 2.22 eV, but with an ε₂ of 5.5 that is too damped to count as a plasmon. The lowest zero that is sharp, or has little loss, is the plasmon at 15.61 eV.", "Up to 8 eV, the mean ε₂ of the transitions between bands has local peaks of 24 at 2.9 eV and 16 at 4.8 eV. For light polarised along c, the ε₂ of the transitions between bands is already over 1 at 0.3 eV, the lowest energy that is looked at, so no onset is given. A clear window, in which it stays under 1 just above the plasmon, is looked for only where the plasmon lies under 5 eV.", "At 633 nm, by axis, ε is 23 + 17i across c and −5.8 + 5.0i along c. Depending on the polarisation, it reflects 49% across c and 64% along c, a contrast of 15 points.", "Between 0.5 and 5 eV, a small sphere of it in water absorbs with its most prominent peak at 2.06 eV, where its cross-section for each volume is 17 μm² per μm³ and ε is −3.4 + 5.1i for the polarisation that absorbs most. By 5 eV that cross-section has risen further, to 36. The sphere's plasmon needs ε₁ near −3.5 and a small ε₂.", "From 0.54 eV to 1.99 eV the crystal is hyperbolic: ε₁ is negative for one polarisation and positive for another, and in both larger in size than ε₂. The loss matters least at 0.84 eV, where ε is 20 + 4.2i across c and −102 + 19i along c. Its lower end is set by the positive ε₁, and just beyond it ε is 5.2 + 5.4i across c. Its upper end is set by the negative ε₁, and just beyond it ε is −4.8 + 5.0i along c.", "Its free electrons move almost only along one direction. Such a metal often opens a gap by a Peierls distortion, which needs a larger cell or less symmetry than the relaxation allows."]}, "run_times": {"this_property": ["r²SCAN single point with independent-particle optics (4 atoms, 972 k-points, 35 empty bands, k·p interpolation between the k-points): 4.4 min on 4 vCPUs (AMD EPYC)."]}}